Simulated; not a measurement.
{"formula": "Mn3Fe", "space_group": "I4/mmm", "property": "electric field gradients and quadrupole couplings", "method": {"name": "r²SCAN", "program": "dft", "known_error": "In our tests on 74 crystals, none a known magnet or with a U, 83 quadrupole couplings lay typically 10% from the measured ones, but small ones can be far off, and in four salts with nearly degenerate d orbitals Fe's Mössbauer splittings were mostly 1.6 to 3 times too large."}, "notes": ["The gradients are for atoms at rest. Vzz is the tensor's principal value of largest size. A coupling is the size of eQVzz/h, for the isotope's tabulated quadrupole moment Q (Stone, IAEA, INDC(NDS)-0833, 2021). A site's number counts its element's sites in the structure's order.", "The gradients are those of the magnetic state, whose order, uneven filling of the orbitals or slight distortion can give a site a gradient or an asymmetry that the structure's symmetry forbids. Where it makes a site's atoms differ, the largest is given. An NQR line leaves out the hyperfine field of that order, which would split it.", "The remaining notes are on the crystal's structure and ground state.", "r²SCAN puts the magnetic metals Cr, Fe and Co too low in energy beside many of their compounds, so one that has been made can seem unstable, most of all where that element is among its competing phases.", "r²SCAN can give a metal moments that are too large, or that the real one lacks, and can choose the wrong order.", "r²SCAN's large moments on Mn made several metals' volumes over 5% too large in our tests."], "caution": "Some of these results are doubtful; see the notes after them.", "values": {"sites": {"Mn1": {"Vzz_1e21_V_per_m2": -3.17, "asymmetry": 0.46, "Vzz_axis": "at right angles to c", "isotope": "55Mn", "quadrupole_coupling_size_MHz": 25.3, "highest_NQR_line_MHz": 7.31}, "Mn2": {"Vzz_1e21_V_per_m2": 0.0}, "Mn3": {"Vzz_1e21_V_per_m2": 0.51, "asymmetry": 0.0, "Vzz_axis": "along c", "isotope": "55Mn", "quadrupole_coupling_size_MHz": 4.09, "highest_NQR_line_MHz": 1.23}, "Fe": {"Vzz_1e21_V_per_m2": -8.19, "asymmetry": 0.0}}}, "structure": {"cell": {"a": 3.84, "c": 14.484}, "sites": [["Mn", "4c", 0, 0.5, 0], ["Mn", "4d", 0, 0.5, 0.25], ["Mn", "4e", 0, 0, 0.1264], ["Fe", "4e", 0, 0, 0.378]], "relaxed_in": "r²SCAN", "starting_structure": "a calculated one from the Alexandria database"}, "ground_state": {"method": "r²SCAN", "program": "dft", "energy_above_hull_meV_per_atom": 57, "magnetic_order": "ferrimagnetic", "kind_of_order_is_decided_in_this_method": false}, "notes_on_the_results": {"notes": ["By Löwdin's projections, Mn1's d orbitals hold 5.74 electrons, and dxy + dx²−y² − (dxz + dyz)/2 − dz² is −0.07, with z along the axis of Vzz; Mn3's d orbitals hold 5.52 electrons, and dxy + dx²−y² − (dxz + dyz)/2 − dz² is −0.06, with z along the axis of Vzz. These counts move charge from anions to cations, so they compare only between sites with like neighbours, and to about 0.03 electron. A positive imbalance makes Vzz more positive, but uneven p orbitals, which aren't counted, often outweigh it.", "At Mn2, Vzz is under 0.005 in size, and is counted as zero.", "At Fe, a coarser mesh of k-points may change the gradient by up to a quarter, or by 0.04 × 10²¹ V/m² where it is small.", "The remaining notes are on the crystal's structure and ground state.", "Another structure of this formula, one built by analogy with a form of FeNi₃, in space group P4/mmm, lies 8 meV per atom below the crystal.", "The magnetic order is undecided, since the lowest states are too close to rank with confidence."]}, "run_times": {"this_property": ["r²SCAN single point with electric field gradients, 2 runs (8 atoms, spin-polarised): 34 s (1,728 k-points) and 72 s (3,888 k-points) on 16 vCPUs (AMD EPYC).", "r²SCAN single point (8 atoms, 800 k-points, spin-polarised): 76 s on 4 vCPUs (AMD EPYC).", "Together these used 33 vCPU-minutes."]}}